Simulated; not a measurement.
{"formula": "Li2NpPuN4", "space_group": "I-4m2", "property": "electric field gradients and quadrupole couplings", "method": {"name": "r²SCAN", "program": "dft", "known_error": "In our tests on 74 crystals, none a known magnet or with a U, 83 quadrupole couplings lay typically 10% from the measured ones, but small ones can be far off, and in four salts with nearly degenerate d orbitals Fe's Mössbauer splittings were mostly 1.6 to 3 times too large."}, "notes": ["The gradients are for atoms at rest. Vzz is the tensor's principal value of largest size. A coupling is the size of eQVzz/h, for the isotope's tabulated quadrupole moment Q (Stone, IAEA, INDC(NDS)-0833, 2021). A site's number counts its element's sites in the structure's order.", "Spin–orbit coupling is left out, which can move the gradients at and beside Np and Pu. In our tests it moved some heavy elements' by next to nothing, and Bi's in Bi₂Se₃ by over half.", "The remaining notes are on the crystal's structure and ground state.", "A partly filled 5f shell has several states in r²SCAN, and a calculation can end in one that is up to 0.1 eV per atom above the lowest, with another gap and another ranking of the magnetic orders.", "The ground state's moments on neptunium and plutonium are the spins alone, without the orbital moments that spin–orbit coupling brings. The real moments on neptunium and plutonium, and their order, may be quite different, or they may vanish.", "r²SCAN puts the filled 5f levels of neptunium and plutonium too high and the empty ones too low, so the real gap may be much wider than r²SCAN's.", "The ground state's two gaps alone don't show whether spin–orbit coupling has inverted the bands.", "With spin–orbit coupling a gap in r²SCAN is usually too narrow, unless the bands are inverted, so it needn't be nearer the real one than the gap without.", "r²SCAN can choose the wrong magnetic order, or give one to a crystal that really has none."], "caution": "The crystal's structure or ground state is in some doubt; see the notes after the results.", "structure": {"cell": {"a": 4.355, "c": 10.967}, "sites": [["Li", "2a", 0, 0, 0], ["Li", "2c", 0, 0.5, 0.25], ["Np", "2b", 0, 0, 0.5], ["Pu", "2d", 0, 0.5, 0.75], ["N", "4e", 0, 0, 0.3035], ["N", "4f", 0, 0.5, 0.5303]], "relaxed_in": "r²SCAN", "starting_structure": "a calculated one from the Alexandria database"}, "values": {"sites": {"Li1": {"Vzz_1e21_V_per_m2": 0.31, "asymmetry": 0.01, "isotope": "7Li", "quadrupole_coupling_size_MHz": 0.301, "highest_NQR_line_MHz": 0.15}, "Li2": {"Vzz_1e21_V_per_m2": 0.168, "asymmetry": 0.0, "isotope": "7Li", "quadrupole_coupling_size_MHz": 0.162, "highest_NQR_line_MHz": 0.081}, "Np": {"Vzz_1e21_V_per_m2": null}, "Pu": {"Vzz_1e21_V_per_m2": null}, "N1": {"Vzz_1e21_V_per_m2": -1.52, "asymmetry": 0.73, "isotope": "14N", "quadrupole_coupling_size_MHz": 0.753, "highest_NQR_line_MHz": 0.702}, "N2": {"Vzz_1e21_V_per_m2": -1.17, "asymmetry": 0.08, "Vzz_axis": "at right angles to c (towards a neighbouring Np)", "isotope": "14N", "quadrupole_coupling_size_MHz": 0.578, "highest_NQR_line_MHz": 0.446}}}, "ground_state": {"method": "r²SCAN", "program": "dft", "energy_above_hull_meV_per_atom": 0, "magnetic_order": "ferromagnetic", "kind_of_order_is_decided_in_this_method": false}, "notes_on_the_results": {"notes": ["In 10²¹ V/m², Vzz comes out as −7.8 (asymmetry 0.01) at Np and −3.35 (asymmetry 0.46) at Pu. That isn't given as a value, since the f shell may be partly filled, and this calculation can't be relied on for which of its orbitals are filled.", "By Löwdin's projections, N1's p orbital along the axis of Vzz holds 1.35 electrons, and the two across it 1.34 each on average; N2's p orbital along the axis of Vzz holds 1.28 electrons, and the two across it 1.37 each on average. These counts move charge from anions to cations, so they compare only between sites with like neighbours, and to about 0.03 electron. In our tests an imbalance of under 0.2 electron followed the gradient poorly.", "The gradients are those of the magnetic state, whose order, uneven filling of the orbitals or slight distortion can give a site a gradient or an asymmetry that the structure's symmetry forbids. Where it makes a site's atoms differ, the largest is given. Vzz runs from −1.52 to −1.47 at N1. An NQR line leaves out the hyperfine field of that order, which would split it.", "The remaining notes are on the crystal's structure and ground state.", "The magnetic order is undecided, since an order that lay near or below parallel spins in rougher runs has no final run on this structure.", "The gap depends on the magnetic order: on the k-points of the final runs in r²SCAN, an order with opposed spins at +12.9 meV per Np or Pu atom has a gap about 0.6 eV wider than the given order's.", "A distortion to a lower symmetry strains the crystal by up to 0.2% and shifts atoms by up to 0.01 Å, which is averaged out in the structure that is given."]}, "run_times": {"this_property": ["r²SCAN single point with electric field gradients (16 atoms, 288 k-points, spin-polarised): 3.1 min on 16 vCPUs (Intel Xeon).", "r²SCAN single point (16 atoms, 288 k-points, spin-polarised): 2.2 min on 16 vCPUs (Intel Xeon).", "Together these used 85 vCPU-minutes."]}}